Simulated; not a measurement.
{"formula": "La3AgSiS7", "space_group": "P6_3", "property": "Seebeck coefficient against doping and temperature", "of": {"carriers": "holes"}, "method": {"name": "Boltzmann equation at a constant relaxation time, on r²SCAN's bands with spin–orbit coupling", "program": "The DFT code and BoltzTraP2 26.3.1", "known_error": "In our only tests with gaps over 1 eV in r²SCAN, on three oxides and TiCoSb, whose gaps reach 2.2 eV, it fell short of all 14 measured coefficients, typically by a third. Our checks add no k-points between the lines that a note describes, so a value can occasionally be off by several times what they show, above all where many bands cross near an edge, as in a supercell."}, "notes": ["Each mass is that of one parabolic band with as many holes and the same conductivity or Seebeck coefficient.", "The values without an axis are for grains of all orientations side by side.", "While one sign of carrier conducts, the coefficient depends on how the relaxation time changes with energy, and not on its length. The second set of values has scattering in proportion to the density of states, which in doped crystals missed measurements by more, nearly always falling short, and sometimes had the wrong sign.", "The highest power factor is sought among the dopings of 10¹⁷ to 10²¹ per cm³ that give the coefficient the carriers' own sign, and leave the Fermi level within 0.5 eV of the gap.", "Doping only moves the Fermi level in the static crystal's bands, which is crude at 10²¹ per cm³. Phonon drag and polarons are left out, and whether the crystal can be so doped or so heated isn't calculated.", "The remaining notes are on the crystal's structure and ground state.", "r²SCAN puts Cu's and Ag's filled d levels too high, so such a compound's gap is typically 0.6 to 1.1 eV too narrow, and can close."], "structure": {"cell": {"a": 10.497, "c": 5.817}, "sites": [["Ag", "2a", 0, 0, 0], ["La", "6c", 0.121, 0.3596, 0.0363], ["Si", "2b", "1/3", "2/3", 0.6251], ["S", "2b", "1/3", "2/3", 0.2638], ["S", "6c", 0.0868, 0.2637, 0.5243], ["S", "6c", 0.1194, 0.5935, 0.7659]], "relaxed_in": "r²SCAN", "starting_structure": "a measured one from the Crystallography Open Database"}, "values": {"net_doping_per_cm3": [1e+18, 1e+19, 1e+20, 1e+21], "seebeck_coefficient_microvolt_per_K": {"300 K": [621, 424, 237, 81], "600 K": [714, 516, 319, 131], "900 K": [761, 562, 365, 173]}, "seebeck_coefficient_with_scattering_by_density_of_states_microvolt_per_K": {"300 K": [520, 323, 140, 36], "600 K": [640, 442, 248, 81], "900 K": [705, 507, 310, 129]}, "seebeck_coefficient_by_axis_microvolt_per_K": {"a": {"300 K": [615, 418, 230, 69], "600 K": [702, 504, 307, 117], "900 K": [743, 545, 347, 151]}, "c": {"300 K": [658, 461, 278, 124], "600 K": [760, 562, 365, 174], "900 K": [813, 615, 417, 225]}}, "conductivity_over_relaxation_time_1e18_per_ohm_m_s": {"300 K": [0.012, 0.12, 1.1, 7.0], "600 K": [0.0069, 0.069, 0.67, 5.2], "900 K": [0.0049, 0.049, 0.48, 4.1]}, "conductivity_over_relaxation_time_by_axis_1e18_per_ohm_m_s": {"a": {"300 K": [0.015, 0.15, 1.4, 8.4], "600 K": [0.0083, 0.082, 0.8, 5.9], "900 K": [0.0055, 0.055, 0.53, 4.3]}, "c": {"300 K": [0.005, 0.049, 0.47, 4.4], "600 K": [0.0042, 0.042, 0.41, 3.9], "900 K": [0.0037, 0.037, 0.37, 3.5]}}, "fermi_level_below_the_valence_band_top_eV": {"300 K": [-0.12, -0.06, 0.0, 0.09], "600 K": [-0.32, -0.2, -0.08, 0.06], "900 K": [-0.53, -0.36, -0.18, 0.02]}, "conductivity_mass_in_electron_masses": {"300 K": [2.4, 2.4, 2.6, 4.0], "600 K": [4.1, 4.1, 4.2, 5.4], "900 K": [5.8, 5.8, 5.9, 6.9]}, "seebeck_mass_in_electron_masses": {"300 K": [2.7, 2.7, 2.8, 2.8], "600 K": [2.8, 2.8, 2.7, 2.5], "900 K": [2.6, 2.6, 2.6, 2.5]}, "highest_power_factor_over_relaxation_time_1e10_W_per_m_K2_s": {"300 K": 7.1, "600 K": 10, "900 K": 12}, "doping_at_that_power_factor_per_cm3": {"300 K": 3e+20, "600 K": 5e+20, "900 K": 8e+20}, "seebeck_coefficient_at_that_power_factor_microvolt_per_K": {"300 K": 161, "600 K": 186, "900 K": 188}, "gap_of_these_bands_eV": 2.24}, "ground_state": {"method": "r²SCAN", "program": "dft", "energy_above_hull_meV_per_atom": 0, "magnetic_order": "none"}, "notes_on_the_results": {"notes": ["The bands have a gap of 2.24 eV, against a gap of 2.26 eV without spin–orbit coupling. r²SCAN puts empty f bands too low and filled ones too high, so these results would be unreliable if the narrow f bands of La lay near a band edge, which this calculation doesn't tell.", "Within 0.3 eV of their top, the valence bands have maxima at a point near k = (0, 0, 0.14) (2 valleys, in one spin–orbit branch), at a point near k = (0, 0, 0.18) (2 valleys, in one spin–orbit branch, 0.03 eV lower), at Γ (one valley, 0.07 eV lower), at A (one valley, in one spin–orbit branch, 0.10 eV lower) and further off at other points. Here k is in the reciprocal axes of the conventional cell. Valleys with a barrier of under 15 meV between them count as one. Where the coupling parts the spins, a valley that is named for a point may lie beside it. Where two bands cross, the interpolation can make the crossing look like a valley.", "The sums count the calculated bands' states within 1.2 eV of the band edges, with BoltzTraP2's limit on the Fermi function's argument (fd._FD_XMAX) set to 60. For the second set, our script finds the mean squared velocity at each energy in bins of 0.005 meV, on up to eight randomly shifted k-meshes.", "BoltzTraP2 interpolated the bands from 292 k-points that symmetry leaves distinct, and misses further points near the edges by about 2 meV. The crystal's lattice planes lie up to 9.1 Å apart, so each k-point near a band edge was put on a line of 16 across the zone, at right angles to those planes. As a check, the sums were repeated with lines of half as many, with other random shifts. That changes the given tables of Seebeck coefficients and conductivities by 4% or less, with a coefficient's size taken as at least 86 μV/K and at most 500."]}, "run_times": {"this_property": ["r²SCAN+SOC single point with band energies, 2 runs (24 atoms, 36 k-points): 55 s (bands at 16 k-points) and 2.5 min (bands at 79 k-points) on 16 vCPUs (AMD EPYC).", "r²SCAN+SOC single point with band energies, 2 runs (24 atoms, 36 k-points): 7.3 min (bands at 119 k-points) and 19 min (bands at 120 k-points) on 16 vCPUs (Intel Xeon).", "BoltzTraP2, band interpolation and Boltzmann transport, 2 runs (24 atoms, 60 bands): 38 s (92 irreducible k-points) and 45 s (292 irreducible k-points) on 4 vCPUs (AMD EPYC).", "BoltzTraP2, band interpolation and search for valleys (24 atoms, 60 bands, 59 irreducible k-points): 2 s on 4 vCPUs (AMD EPYC).", "Together these used 7.9 vCPU-hours."]}}